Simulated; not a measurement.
{"formula": "BiIrSe", "space_group": "P2_13", "property": "lattice thermal conductivity", "of": {"temperature_K": 300}, "method": {"name": "the phonons' Boltzmann equation with three-phonon, four-phonon and isotope scattering, and wave-like tunnelling between branches, on forces from r²SCAN", "program": "The DFT code, phono3py 4.13 and FourPhonon 1.3, with our own scripts for the force constants", "known_error": "In our test of r²SCAN near 300 K on 44 crystals that are bonded in three dimensions, it lay typically 13% above single crystals' measured values and 50% above polycrystals', and one in ten was off by a factor of 2."}, "notes": ["The crystal is taken as perfectly ordered, and any mixing of its elements on one kind of site, as in a solid solution, would usually lower the conductivity, and greatly if their masses differ widely.", "The conductivity is a mean over directions, for the perfect lattice as it is at 0 K, whether or not that survives to this temperature.", "The force constants were fitted to the forces in 90 randomly displaced supercells, with Born charges found by perturbation theory with r²SCAN.", "The strongest bonds set the cubic forces' share, which says little of a loosely held atom.", "The carriers' medians are weighted by the heat that each mode carries, and that of the free path needn't be the product of the other two. These medians follow whichever modes still carry the heat, so more scattering can raise them.", "Branches are counted from the lowest at each wavevector.", "The phonons' mesh has 729 wavevectors, and a listed mode's share of the heat is that of all its equivalent wavevectors together. The modes nearest Γ also stand for the longer waves that the mesh misses, so their shares, and those of the lowest frequencies, depend on the mesh.", "Tunnelling between branches is in the conductivity, and is left out of the shares of the heat and of the medians.", "The grains' walls are taken to scatter every phonon.", "Wavevectors q are in the reciprocal axes of the conventional cell.", "The vibrations are calculated without spin–orbit coupling, which can shift them with such heavy atoms.", "The remaining notes are on the crystal's structure and ground state.", "Without spin–orbit coupling, the gap in r²SCAN of a compound of Pb, Bi or Po can be far wider than the real one, as it is in PbTe and Bi₂Te₃.", "With spin–orbit coupling a gap in r²SCAN is usually too narrow, so it needn't be nearer the real one than the gap without."], "values": {"conductivity_W_per_m_K": 12, "isotopically_pure_conductivity_W_per_m_K": 12, "conductivity_in_100_nm_grains_W_per_m_K": 5.5, "frequency_below_which_heat_is_carried_in_100_nm_grains_cm-1": {"50%": 59, "90%": 97}, "percent_of_heat_by_the_lowest_three_branches_in_100_nm_grains": 69, "lattice_thermal_diffusivity_mm2_per_s": 6.4, "isochoric_heat_capacity_MJ_per_m3_K": 1.86, "heat_carriers": {"median_free_path_nm": 130, "median_speed_km_per_s": 2.2, "median_lifetime_ps": 55, "percent_of_heat_capacity_that_carries_half_the_heat": 1.4}, "frequency_below_which_heat_is_carried_cm-1": {"50%": 50, "90%": 84}, "percent_of_heat_by_frequency_cm-1": {"0 to 20": 7, "20 to 30": 17, "30 to 40": 11, "40 to 50": 16, "50 to 60": 19, "60 to 70": 12, "70 to 80": 6, "80 to 90": 5, "90 to 100": 3, "over 100": 4}, "percent_of_heat_by_branch": {"1": 29, "2": 29, "3": 25, "4": 5, "5": 4, "6": 1, "7 to 36": 7}, "modes_that_carry_the_most_heat": [{"branch": 3, "at": "q = (1/9, 0, 0)", "equivalent_wavevectors": 6, "frequency_cm-1": 26, "speed_km_per_s": 4.4, "lifetime_ps": 130, "percent_of_heat": 5.2}, {"branch": 3, "at": "q = (1/9, 1/9, 0)", "equivalent_wavevectors": 12, "frequency_cm-1": 35, "speed_km_per_s": 4.0, "lifetime_ps": 76, "percent_of_heat": 4.4}, {"branch": 2, "at": "q = (1/9, 1/9, 0)", "equivalent_wavevectors": 12, "frequency_cm-1": 22, "speed_km_per_s": 2.6, "lifetime_ps": 170, "percent_of_heat": 4.1}, {"branch": 1, "at": "q = (1/9, 1/9, 0)", "equivalent_wavevectors": 12, "frequency_cm-1": 19, "speed_km_per_s": 2.3, "lifetime_ps": 140, "percent_of_heat": 2.6}, {"branch": 3, "at": "q = (2/9, 1/9, 1/9)", "equivalent_wavevectors": 24, "frequency_cm-1": 58, "speed_km_per_s": 3.5, "lifetime_ps": 39, "percent_of_heat": 2.5}, {"branch": 2, "at": "q = (1/9, 0, 0)", "equivalent_wavevectors": 6, "frequency_cm-1": 13, "speed_km_per_s": 2.3, "lifetime_ps": 210, "percent_of_heat": 2.2}, {"branch": 3, "at": "q = (2/9, 0, 1/9)", "equivalent_wavevectors": 12, "frequency_cm-1": 54, "speed_km_per_s": 3.6, "lifetime_ps": 56, "percent_of_heat": 2.0}, {"branch": 1, "at": "q = (1/9, 0, 0)", "equivalent_wavevectors": 6, "frequency_cm-1": 13, "speed_km_per_s": 2.3, "lifetime_ps": 190, "percent_of_heat": 2.0}], "heat_capacity_weighted_anharmonic_linewidth_percent_of_frequency": 0.33, "cubic_forces_at_classical_thermal_displacements_percent_of_harmonic": 13, "four_phonon_percent_of_heat_carrying_phonons_scattering": 3, "tunnelling_percent_of_conductivity": 1}, "structure": {"cell": {"a": 6.345}, "sites": [["Bi", "4a", 0.3703, 0.3703, 0.3703], ["Ir", "4a", 0.0132, 0.0132, 0.0132], ["Se", "4a", 0.6208, 0.6208, 0.6208]], "relaxed_in": "r²SCAN", "starting_structure": "a calculated one from the Materials Project"}, "ground_state": {"method": "r²SCAN", "program": "dft", "energy_above_hull_meV_per_atom": 0, "magnetic_order": "none"}, "notes_on_the_results": {"notes": ["The conductivity would be 3% higher without four-phonon scattering, and 1% lower in the relaxation-time approximation.", "Our own correction for the longest sound waves, which phono3py's mesh samples poorly, gives 10% of the conductivity.", "By the fitted force constants, the lowest optical mode at Γ is 82 cm⁻¹, with 74% of its kinetic energy on Bi and 16% on Ir; and the lowest mode of the waves that double the cell, at X, is 56 cm⁻¹, moving the atoms mostly across the wavevector, with 51% of its kinetic energy on Bi, 36% on Ir and 13% on Se.", "A separate calculation of its harmonic spectrum, by frozen waves, found no imaginary mode at its own wavevectors."]}, "run_times": {"this_property": ["Drawing of randomly displaced supercells: 1 s on 4 vCPUs (Intel Xeon).", "r²SCAN single point, 70 runs: from 13 s (60 atoms, 4 k-points) to 97 s (60 atoms, 9 k-points) on 16 vCPUs, summing to 30 min.", "r²SCAN single point, 24 runs: from 25 s (48 atoms, 4 k-points) to 44 s (36 atoms, 9 k-points) on 4 vCPUs (AMD EPYC), summing to 14 min.", "r²SCAN DFPT permittivity and Born charges with their ground state (12 atoms, 5×5×5 k-mesh, further k-points of its own for the field's response): 38 s on 16 vCPUs (AMD EPYC).", "phono3py and FourPhonon, phonon Boltzmann transport with three-phonon scattering and randomly sampled four-phonon processes, after a fit of force constants to given forces (12 atoms, 729 three-phonon q-points): 85 s on 16 vCPUs (AMD EPYC).", "Together these used 9.6 vCPU-hours."]}}